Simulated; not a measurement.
{"formula": "Ti2Cd", "space_group": "I4/mmm", "property": "plasma frequency and Fermi velocity", "method": {"name": "r²SCAN", "program": "The DFT code and BoltzTraP2 26.3.1", "known_error": "In our tests on 28 metals, its plasma frequencies missed the measured ones by 13% in the median and were mostly too high, most of all in the magnets Fe and FeSn, at 1.7 and 2.6 times the measured."}, "notes": ["BoltzTraP2 interpolated the bands from 335 irreducible k-points. The sums over the Fermi surface are at 300 K, without spin–orbit coupling. The plasma frequency is Drude's, unscreened. All electrons are taken to have one mean free path λ, which isn't calculated. Correlations that make electrons heavier are left out."], "structure": {"cell": {"a": 2.841, "c": 13.507}, "sites": [["Ti", "4e", 0, 0, 0.3228], ["Cd", "2a", 0, 0, 0]], "relaxed_in": "r²SCAN", "starting_structure": "a measured one from the Crystallography Open Database"}, "values": {"plasma_frequency_eV": 3.26, "rms_fermi_velocity_1e5_m_per_s": 3.55, "resistivity_times_mean_free_path_1e-16_ohm_m2": 19.5, "lowest_plasma_frequency_eV": 3.08, "highest_plasma_frequency_eV": 3.35, "resistivity_times_mean_free_path_along_best_axis_1e-16_ohm_m2": 16.5, "resistivity_times_mean_free_path_along_worst_axis_1e-16_ohm_m2": 30.3}, "ground_state": {"method": "r²SCAN", "program": "dft", "energy_above_hull_meV_per_atom": 0, "magnetic_order": "none"}, "notes_on_the_results": {"notes": ["The plasma frequency is 3.35 eV in the ab plane and 3.08 along c, with a root mean square of 3.26.", "The resistivity times λ is 16.5 × 10⁻¹⁶ Ω m² in the ab plane and 30.3 along c, with a harmonic mean of 19.5."]}, "run_times": {"this_property": ["r²SCAN single point with band energies, 3 runs (3 atoms, 800 k-points): from 8 s (bands at 157 k-points) to 10 s (bands at 320 k-points) on 4 vCPUs (AMD EPYC), summing to 27 s.", "BoltzTraP2, band interpolation and Boltzmann transport, 2 runs (3 atoms, 3 bands): 5 s (157 irreducible k-points) and 5 s (335 irreducible k-points) on 4 vCPUs (AMD EPYC).", "Together these used 2.5 vCPU-minutes."]}}